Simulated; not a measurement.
{"fragment": "CH2CHOH", "formula": "C2H4O", "face": "Mo(110)", "about": "Part of a network of reactions for the thermal atomic layer deposition of Mo on itself. The slab was cut from the crystal at rev-vdW-DF2's lattice (a = 3.149 Å), and is 6.7 Å thick, with its lowest 50% of atoms held. In rev-vdW-DF2's tests of this slab with Cl, CO and an adatom, a finer k-mesh than the energies' moved an energy of adsorption by up to 0.03 eV (1.5%), a wider cell (where the site was the same) by 0.02 eV (0.8%), and more held layers by 0.02 eV (0.9%), where the percentages are of those energies' mean size. ", "method": "Plane-wave PAW DFT. rev-vdW-DF2 made the structures and vibrations, from starts that learned potentials proposed, and r²SCAN+rVV10, optB88-vdW and RPBE are single points on those structures. optB88-vdW is close kin to rev-vdW-DF2, so their agreement shows little, and RPBE has no dispersion, so it binds large fragments too weakly. A star marks what is adsorbed. Each fragment is alone in its cell on a clean face, where a film that grows is crowded and rough. Energies are electronic, with no zero-point energy unless they say so. The slab is Mo64, with its lowest 32 atoms held, in a cell of 1.12 nm² by 22.5 Å, with a dipole correction. Its k-mesh is 2×2 shifted for structures and 3×3 for energies, which are extrapolated from a Gaussian smearing of 0.2 eV. Each energy had a search for lower electronic states. rev-vdW-DF2's also tested for a magnet, and the other methods have spin only where it found one. Free molecules and solids were relaxed in rev-vdW-DF2 too, in cells and meshes of their own, and each method has one cutoff for them and the slab. Atoms count as bonded within 1.22 times the sum of their covalent radii plus 0.1 Å, and hollows of different stacking aren't told apart. Wavenumbers are with the slab held still, so by the reduced mass the stretch of a bond to one of its atoms is too low, by up to about half where that atom is much the lighter.", "search": "The learned potential PET-MAD relaxed 112 starts, which were made by docking it at random sites. It then tried 64 changes to the lowest. Another learned potential relaxed 144 more starts. DFT relaxed 5 of the proposed structures.", "known_errors": ["Against 9 binding energies of H, O and small molecules on Ru, Rh and Ir, derived from measurements, the mean absolute error was 0.33 eV (29% of the mean size) in rev-vdW-DF2, 0.49 (43%) in r²SCAN+rVV10, 0.33 (29%) in optB88-vdW and 0.29 (25%) in RPBE. In rev-vdW-DF2, all of them were too strong. RPBE's error is mostly that of NH₃ and two alkanes, which it binds too weakly or not at all. In rev-vdW-DF2, 7 differences between them of over 0.2 eV (0.61 on average) were 25% off, and 100% had the right sign. So rev-vdW-DF2 missed our pass mark (0.2 eV and 25%, with differences under 50% off and 85% right in sign). Trends between faces are barely tested. No measured case had a halogen, a precursor or a large ligand, or was on Mo or a compound.", "A random 75 early fragments were searched again, about three times as hard and from another seed. In rev-vdW-DF2 that found a state over 0.1 eV lower (3% of a mean formation energy) in 6 of them, by at most 0.8 eV. The larger ones among them had had about 50 to 65 starts on PET-MAD, where later ones have 112."], "adsorption_energy_eV": {"reaction": "CH2CHOH(g) → CH2CHOH*", "rev-vdW-DF2": -1.85, "r²SCAN+rVV10": -2.09, "optB88-vdW": -1.76, "RPBE": -0.81, "range": "1.28 eV, 79% of their mean size (0.33 eV without RPBE)", "signs": "agree"}, "formation_energy_eV": {"reaction": "2 CH4(g) + H2O(g) → CH2CHOH* + 3 H2(g)", "rev-vdW-DF2": 1.1, "r²SCAN+rVV10": 1.19, "optB88-vdW": 1.15, "RPBE": 2.35, "range": "1.25 eV, 86% of their mean size (0.09 eV without RPBE)", "signs": "agree"}, "desorption": {"about": "Whole, by detailed balance with an ideal gas, assuming that every collision sticks with no barrier, on 15 sites a nm². It may react sooner. The adsorbate's atoms vibrate harmonically on a rigid slab, with imaginary modes and those under 50 cm⁻¹ raised to that, which understates the entropy of what is loosely bound.", "°C": [200, 300, 400], "rev-vdW-DF2_zero_point_change_on_adsorbing_eV": -0.03, "free_energy_of_adsorption_at_10_Pa_eV": {"rev-vdW-DF2": [-0.55, -0.27, 0.01], "r²SCAN+rVV10": [-0.79, -0.51, -0.23], "optB88-vdW": [-0.46, -0.18, 0.09], "RPBE": [0.49, 0.77, 1.05]}, "log10_rate_constant_per_s": {"rev-vdW-DF2": [-1.7, 1.7, 4.1], "r²SCAN+rVV10": [-4.3, -0.4, 2.3], "optB88-vdW": [-0.8, 2.4, 4.7], "RPBE": [9.3, 10.8, 11.9], "range": [13.6, 11.2, 9.6], "range_without_RPBE": [3.5, 2.8, 2.4]}}, "in_rev-vdW-DF2": {"bonded": "C to 3 Mo; H to 1 Mo; C to 1 Mo; O to 1 Mo", "bonds_to_the_slab_Å": {"C1–Mo(s)": [2.39, 2.39, 2.39], "H2–Mo(s)": [2.06], "C4–Mo(s)": [2.17], "O6–Mo(s)": [2.28]}, "own_bonds_Å": {"C1–H2": 1.15, "C1–H3": 1.11, "C1–C4": 1.5, "C4–H5": 1.1, "C4–O6": 1.47, "O6–H7": 0.98}, "bader_charge_e": -0.75, "bader_charges_e": {"C1": -0.46, "H2": -0.01, "H3": 0.04, "C4": 0.14, "H5": 0.04, "O6": -1.07, "H7": 0.56}, "work_function_eV": {"clean": 4.84, "with_it": 4.32}, "d_band_centre_of_the_bonded_atoms_when_clean_eV": -0.21, "largest_move_of_a_slab_atom_Å": 0.15, "wavenumbers_cm-1": "139 165 230 302 351 442 480 521 614 774 858 972 1022 1072 1146 1283 1322 2400 2828 2998 3529", "poses_and_their_eV_above_it_on_the_structures_mesh": [["C to 3 Mo; H to 1 Mo; C to 1 Mo; O to 1 Mo", 0.0], ["C to 2 Mo (×2); O to 1 Mo", 0.18], ["C to 2 Mo; H to 1 Mo; C to 1 Mo; O to 1 Mo", 0.23], ["C to 2 Mo; C to 3 Mo; H to 1 Mo; O to 1 Mo", 0.26], ["C to 3 Mo; H to 1 Mo (×2); C to 2 Mo", 0.32]], "structure_Å": "C1 0.00 0.00 1.75; H2 -0.30 -1.08 2.00; H3 -0.70 0.63 2.35; C4 1.44 0.19 2.10; H5 1.67 0.85 2.95; O6 2.07 -1.12 2.29; H7 2.99 -0.96 2.58; Mo(s) -0.39 -1.59 0.00; Mo(s) -1.32 1.02 0.04; Mo(s) 1.40 0.97 0.07; Mo(s) 2.43 -1.64 0.11"}, "run_times": ["a search for a fragment's poses with the learned potential PET-MAD (71 atoms): 297 s on 16 vCPUs (Intel Xeon).", "relaxations with a learned potential, and not DFT (71 atoms): 23 s on one shared H100.", "rev-vdW-DF2 relaxation of a slab, 6 runs (64 to 71 atoms): 29 to 136 s each on 16 vCPUs (AMD EPYC).", "rev-vdW-DF2 single point on a slab, with a search for lower electronic states, 3 runs (64 to 71 atoms): 19 to 384 s each on 16 vCPUs (AMD EPYC).", "r²SCAN+rVV10 single point on a slab, with a search for lower electronic states, 2 runs (64 to 71 atoms): 123 to 176 s each on 16 vCPUs (AMD EPYC).", "optB88-vdW single point on a slab, with a search for lower electronic states, 2 runs (64 to 71 atoms): 37 to 51 s each on 16 vCPUs (AMD EPYC).", "RPBE single point on a slab, with a search for lower electronic states, 2 runs (64 to 71 atoms): 32 to 48 s each on 16 vCPUs (AMD EPYC).", "rev-vdW-DF2 force constants of an adsorbate by finite differences in the DFT code, 2 runs (71 atoms): 352 to 422 s each on 16 vCPUs (AMD EPYC)."]}